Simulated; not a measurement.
{"formula": "Sr2NiF8", "space_group": "C2/m", "property": "band gap", "method": {"name": "HSE06, without phonons or spin–orbit coupling, but for the values that name the coupling", "program": "dft", "known_error": "In our tests on eight compounds of Cr, Fe, Co or Ni without moments, HSE06's gap was always wider than the measured one, by 0.5 to 2.3 eV, about as much as it lay above plain r²SCAN's."}, "notes": ["If this gap lies between the filled and the empty d levels of Ni, HSE06 may overstate it, since in pyrite it sets such levels over 1 eV farther apart than GW does (Zhang and Jiang, 2021, Front. Chem. 9, 747972).", "HSE06's band edges were sought on its k-mesh, at points where the ground state's bands lie at or near their edges, and where its own levels pointed to a narrower gap. So a place that symmetry doesn't fix is usually taken from those bands, and is only rough.", "Coordinates of k are in the reciprocal axes of the conventional cell."], "values": {"band_gap_eV": 3.14, "gap_type": "direct", "valence_top_at": "near k = (0, 0.4, 0)", "conduction_bottom_at": "near k = (0, 0.4, 0)", "least_direct_gap_eV": 3.14, "band_gap_with_spin_orbit_eV": 3.14}, "structure": {"cell": {"a": 9.806, "b": 7.458, "c": 4.65, "beta": 109.89}, "sites": [["Sr", "4i", 0.3352, 0, 0.6445], ["Ni", "2a", 0, 0, 0], ["F", "4i", 0.11, 0, 0.7706], ["F", "4i", 0.4072, 0, 0.1943], ["F", "8j", 0.1161, 0.1668, 0.2375]], "relaxed_in": "r²SCAN+U (U = 2.4 eV on Ni)", "starting_structure": "a calculated one from the Alexandria database"}, "ground_state": {"method": "r²SCAN+U", "program": "dft", "energy_above_hull_meV_per_atom": 52, "band_gap_eV": 1.6, "magnetic_order": "none"}, "notes_on_the_results": {"notes": ["The valence bands are as high at Γ, to within 0.01 eV.", "The conduction bands are as low at the zone-boundary point k = (0.5, 0.5, −0.5), to within 0.01 eV.", "Spin–orbit coupling doesn't change the gap in r²SCAN on this structure, and so is taken not to change HSE06's."]}, "run_times": {"this_property": ["HSE06 single point with band energies (11 atoms, 75 k-points, bands at 5 k-points): 9 s on 16 vCPUs (AMD EPYC).", "r²SCAN single point, 2 runs (11 atoms): 7 s (60 k-points) and 17 s (256 k-points) on 4 vCPUs (Intel Xeon).", "r²SCAN single point with band energies, 3 runs (11 atoms, 60 k-points): from 9 s (bands at 8 k-points) to 14 s (bands at 111 k-points) on 4 vCPUs (Intel Xeon), summing to 33 s.", "r²SCAN+SOC single point with band energies (11 atoms, 60 k-points, with a search for the band edges over many further k-points): 15 s on 16 vCPUs (Intel Xeon).", "Together these used 10 vCPU-minutes.", "Of these, the runs added for a hybrid functional (methods run: HSE06) used 2.4 vCPU-minutes.", "Of these, the runs added for a study of the band edges with spin–orbit coupling (methods run: r²SCAN, r²SCAN+SOC) used 7.8 vCPU-minutes.", "A calculation may also rest on runs that weren't added for it."]}}